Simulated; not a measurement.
{"formula": "Ba2BiFeS5", "space_group": "Pnma", "property": "relaxed structure and ground state", "method": {"name": "r²SCAN+rVV10", "program": "dft", "spin_orbit_shift_from": {"band gap": "r²SCAN+rVV10+SOC", "formation energy": "r²SCAN+rVV10+SOC"}, "in_general": "The crystal is relaxed with density functional theory in a plane-wave PAW code, using r²SCAN+rVV10, with spin. That is r²SCAN, a meta-GGA functional, with the nonlocal rVV10 term for dispersion forces. DFT starts from a learned potential's guess (PET-MAD or PET-OMat) where that lies near the starting structure, and from the starting structure too where the guess goes far. A few collinear magnetic orders are tried wherever a moment survives, and the relaxation keeps the starting symmetry unless such an order lowers it. All this is at 0 K, for perfectly ordered crystals, without zero-point energy, spin–orbit coupling or a Hubbard U."}, "values": {"volume_Å3_per_atom": 26.4, "density_g_per_cm3": 4.89, "formation_energy_eV_per_atom": -1.453, "cohesive_energy_eV_per_atom": 4.49, "band_gap_eV": 1.31, "least_direct_gap_eV": 1.33, "formation_energy_with_spin_orbit_eV_per_atom": -1.42, "band_gap_with_spin_orbit_eV": 1.23, "magnetic_order": "antiferromagnetic", "net_spin_moment_μB_per_formula_unit": 0.0, "largest_atomic_spin_moment_μB": 3.47}, "structure": {"cell": {"a": 12.099, "b": 8.896, "c": 8.831}, "sites": [["Ba", "8d", 0.1773, 0.0098, 0.1138], ["Bi", "4c", 0.4855, 0.25, 0.9625], ["Fe", "4c", 0.4048, 0.25, 0.3265], ["S", "4c", 0.0043, 0.25, 0.9651], ["S", "4c", 0.2243, 0.25, 0.3819], ["S", "4c", 0.2857, 0.25, 0.8695], ["S", "8d", 0.0549, 0.5466, 0.6809]], "relaxed_in": "r²SCAN+rVV10", "starting_structure": "a measured one from the Crystallography Open Database", "before_relaxation": {"space_group": "Pnma", "cell": {"a": 12.121, "b": 8.913, "c": 8.837}, "sites": [["Ba", "8d", 0.1774, 0.0089, 0.1166], ["Bi", "4c", 0.4827, 0.25, 0.9673], ["Fe", "4c", 0.4052, 0.25, 0.3279], ["S", "4c", 0.0054, 0.25, 0.963], ["S", "4c", 0.2249, 0.25, 0.3835], ["S", "4c", 0.2854, 0.25, 0.8737], ["S", "8d", 0.0552, 0.5457, 0.6815]]}}, "measured": ["Measured at an unlisted temperature: a = 12.121 Å, b = 8.913 Å and c = 8.837 Å (Geng et al., Inorganic Chemistry, 2011; COD 4324723). The relaxed volume is 0.4% smaller. In the measured cell, the relaxed fractional coordinates put every atom within 0.06 Å of its measured place."], "notes_on_the_results": {"notes": ["Relaxed Ba₂BiFeS₅: space group Pnma, 36 atoms in the primitive cell, 26.40 Å³ per atom, 4.89 g/cm³", "Neighbours: Ba has 8 S at 3.24 to 3.36 Å. Bi has 6 S (3 at 2.55 to 2.69 and 3 at 3.05 to 3.20 Å) [1 more S at 3.78 Å]. Fe has 4 S (1 at 2.20, 1 at 2.24 and 2 at 2.27 Å) [FeS₄ tetrahedron]. S1 has 1 Fe at 2.20 Å and 4 Ba (2 at 3.26 and 2 at 3.27 Å). S2 has 1 Fe at 2.24 Å, 1 Bi at 3.20 Å and 4 Ba (2 at 3.24 and 2 at 3.31 Å). S3 has 1 Bi at 2.55 Å and 4 Ba (2 at 3.26 and 2 at 3.31 Å). S4 has 1 Fe at 2.27 Å, 2 Bi at 2.69 and 3.05 Å and 2 Ba at 3.31 and 3.36 Å. The shortest Bi–Fe distance is 3.36 Å and Ba–Fe 3.57 Å.", "Formation energy: −1.453 eV per atom, from bcc Ba (space group Im-3m), rhombohedral Bi (space group R-3m), ferromagnetic bcc Fe (space group Im-3m) and orthorhombic S₈ (space group Fddd).", "Magnetism: antiferromagnetic, with no net moment. Spins are opposed in all of the Fe–Fe pairs at 5.87 Å and in half at 6.20 Å. The moments within atomic spheres, whose radii are about 0.4 of each atom's shortest bond and so grow with it, are Fe ±3.47, S1 ±0.18, S2 ±0.15, S4 ±0.13 μB.", "This is the lowest state found from ten collinear starts. On the structure relaxed from parallel spins, rougher runs with fewer k-points give the states these energies in meV per Fe, by the share of Fe–Fe pairs that are opposed: this order (all at 5.87 Å and half at 6.20 Å), −16.5; half at 5.87 Å and half at 6.20 Å, −14.9; half at 5.87 Å and none at 6.20 Å, −10.0; all at 5.87 Å and none at 6.20 Å, −9.8; parallel, 0. With the full k-points, and relaxed only where that promised a gain, this state lies 15.7 meV per Fe below parallel spins. Relaxing this order promised next to no gain, so its structure is the one to which the parallel start relaxed. The list leaves out further states, from −9.3 up.", "Band gap (r²SCAN+rVV10): 1.31 eV, indirect. The least direct gap is 1.33 eV. That is in the zone of the magnetic cell, which is twice as large as the crystal's primitive cell and folds its bands.", "Band gap in r²SCAN+rVV10, with spin–orbit coupling: 1.23 eV, against 1.31 eV without it.", "Spin moments in μB with the coupling (and without it, on the same k-mesh), given without their signs, and started from the ground state's own along c: Fe 3.46 (3.47), S 0.01 to 0.18 (0.00 to 0.18). Orbital moments aren't counted.", "In r²SCAN+rVV10 the coupling raises the formation energy by 0.033 eV per atom, to −1.420."]}, "run_times": {"this_calculation": ["The learned potential PET-OMat, first guess at the structure, which DFT may not use (36 atoms): 11 s on 4 vCPUs (AMD EPYC).", "r²SCAN+rVV10 single point, 16 runs (spin-polarised): from 11 s (36 atoms, 8 k-points, light settings) to 66 s (72 atoms, 24 k-points) on 16 vCPUs, summing to 7.3 min.", "r²SCAN+rVV10 single point (36 atoms, 8 k-points, light settings): 21 s on 4 vCPUs (Intel Xeon).", "r²SCAN+rVV10 relaxation (36 atoms, 18 k-points, spin-polarised, 6 steps): 39 s on 16 vCPUs (AMD EPYC).", "r²SCAN+rVV10 single point with band energies, 3 runs (72 atoms, 24 k-points, spin-polarised): from 2.2 min (bands at 17 k-points) to 3.5 min (bands at 33 k-points) on 16 vCPUs (AMD EPYC), summing to 8.6 min.", "r²SCAN+rVV10+SOC single point with band energies (72 atoms, 9 k-points, bands at 10 k-points): 69 min on 16 vCPUs (AMD EPYC).", "Together these used 23 vCPU-hours."]}}